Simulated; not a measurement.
{"formula": "BaLaCo2O6", "space_group": "P4/mmm", "property": "magnetic ground state among collinear orders", "method": {"name": "r²SCAN", "program": "dft", "known_error": "On oxides and halides that come out as metals without a U in our tests, it told rightly whether a magnet has a net moment or is an antiferromagnet in 25 of 44, and gave moments to 32 of 38 that have no magnetic order. Its competing phases and elements may have used any of our builds. Put on one zero, their energies agreed within 0.13 meV per atom in nine of ten, but about one magnetic run in fifty ended in another state."}, "notes": ["The moments are spins alone, and a site's is that within a sphere whose radius is about 0.4 of its atom's shortest bond.", "A label such as O1 counts that element's sites, in the structure's order.", "Moments that are too large can reverse the polarisation's sign, as they do in iron.", "In our tests r²SCAN made most magnetic metals' net moments too large, a few by over half. A weak moment can be several times too large, and even a large one may not be real.", "Without a U, r²SCAN can turn an insulating oxide or halide with moments into a metal."], "caution": "Some of these results are doubtful; see the notes after them.", "values": {"magnetic_order": "ferromagnetic", "kind_of_order_is_decided_in_this_method": true, "net_moment_μB_per_formula_unit": 4.72, "magnetisation_T": 0.48, "site_moments_μB": {"Co": 1.98, "O1": 0.27, "O2": 0.1}, "spin_polarisation_at_fermi_level_percent": -43, "list_of_orders": [{"order": "parallel spins", "energy_meV_per_magnetic_atom": 0}, {"order": "spins opposed in half of the Co–Co pairs at 3.77 Å and none at 3.92 Å", "energy_meV_per_magnetic_atom": 40}, {"order": "spins opposed in none of the Co–Co pairs at 3.77 Å and all at 3.92 Å", "energy_meV_per_magnetic_atom": 101}, {"order": "spins opposed in none of the Co–Co pairs at 3.77 Å and half at 3.92 Å", "energy_meV_per_magnetic_atom": 105}, {"order": "spins opposed in all of the Co–Co pairs at 3.77 Å and all at 3.92 Å (2.7 μB on Co)", "energy_meV_per_magnetic_atom": 199}]}, "measured": ["Measured: saturation moment per atom 0.4 μB (5 K, SQUID magnetometry).", "Measured: saturation moment per atom 0.3 μB (5 K, SQUID magnetometry)."], "structure": {"cell": {"a": 3.919, "c": 7.535}, "sites": [["Ba", "1a", 0, 0, 0], ["La", "1b", 0, 0, 0.5], ["Co", "2h", 0.5, 0.5, 0.2498], ["O", "1c", 0.5, 0.5, 0], ["O", "1d", 0.5, 0.5, 0.5], ["O", "4i", 0, 0.5, 0.2675]], "relaxed_in": "r²SCAN", "starting_structure": "a calculated one from the Materials Project"}, "ground_state": {"method": "r²SCAN", "program": "dft", "energy_above_hull_meV_per_atom": 85}, "notes_on_the_results": {"notes": ["By their coarse meshes of k-points, the list's energies can be several meV off.", "The polarisation is averaged over about 0.1 eV, and is negative since it favours the minority spin.", "In r²SCAN+U the crystal comes out antiferromagnetic instead.", "Learned potentials relaxed some other structures of this formula and put them higher, and DFT didn't calculate them, so one may still be lower.", "The pairs that O bridges at over 140° are Co–O–Co at 3.77 Å (180°) and 3.92 Å (172°).", "This is the lowest state found from 17 collinear starts. The list's distances and energies, per Co, are from rougher runs with fewer k-points, on the structure relaxed from parallel spins. With the two compared states relaxed and with the full k-points, the best other state of short period (spins opposed in none of the pairs at 3.77 Å and all at 3.92 Å) lies 81 meV per Co higher. An order that turns over less often, as with two layers up and two down, or unevenly, as with one spin in four, lies closer to parallel spins, at +37 meV per Co with the full k-points, but isn't counted as the best other state. At least one more order whose period is longer than the shortest in its direction lies closer too, and isn't counted either. The list leaves out further states, from +61 up."]}}